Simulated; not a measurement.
{"formula": "V2O3", "space_group": "Pbca", "property": "effective masses", "method": {"name": "r²SCAN+U without spin–orbit coupling or phonons, as the bare bands' conductivity masses, averaged over each edge's carriers at 300 K", "program": "The DFT code and BoltzTraP2 26.3.1"}, "notes": ["A carrier's mass is the harmonic mean over directions.", "The distance to the next band is the least at one k-point, among the states within 0.1 eV of the edge.", "The moments are held in their order, which a real crystal may have lost at 300 K. Another order, even of nearly the same energy, can halve or double a heavy mass.", "Values are capped at 50 mₑ. A heavier mass is only rough, and the interpolation's noise can make it far too light.", "These masses can depend strongly on the U, and with the same U two codes differed by a quarter in one of our tests. Real carriers in such a crystal may hop as small polarons, which are left out.", "Coordinates of k are in the reciprocal axes of the conventional cell.", "The remaining notes are on the crystal's structure and ground state.", "In our tests on oxides, the gap in r²SCAN with a U missed measured ones by 0.5 eV on average, and was about as often too wide as too narrow.", "r²SCAN+U can choose the wrong magnetic order, or give one to a crystal that really has none."], "caution": "Some of these results are doubtful; see the notes after them.", "values": {"electron_mass_mₑ": 7.2, "electron_masses_by_direction_mₑ": {"along b": 3.4, "along a": 8.2, "along c": "over 50"}, "electron_density_of_states_mass_mₑ": 9.2, "effective_density_of_conduction_states_at_300_K_per_cm3": 7e+20, "conduction_bottom_at": "zone-boundary point k = (0.5, 0, 0)", "distance_to_the_next_conduction_band_of_its_spin_eV": 0.0, "hole_mass_mₑ": 7.3, "hole_masses_by_direction_mₑ": {"along b": 4.3, "along a": 5.5, "along c": "over 50"}, "hole_density_of_states_mass_mₑ": 8.5, "effective_density_of_valence_states_at_300_K_per_cm3": 6.3e+20, "valence_top_at": "near k = (0.27, 0.01, 0.5)", "distance_to_the_next_valence_band_of_its_spin_eV": 0.0}, "structure": {"cell": {"a": 5.038, "b": 5.368, "c": 14.787}, "sites": [["V", "8c", -0.0026, 0.1758, 0.073], ["V", "8c", -0.0015, 0.2436, 0.3218], ["O", "8c", 0.1407, 0.1137, 0.2018], ["O", "8c", 0.1555, 0.6725, 0.5489], ["O", "8c", 0.2009, 0.5307, 0.8748]], "relaxed_in": "r²SCAN+U (U = 1 eV on V)", "starting_structure": "a calculated one from the Materials Project"}, "ground_state": {"method": "r²SCAN+U", "program": "dft", "energy_above_hull_meV_per_atom": 25, "magnetic_order": "antiferromagnetic"}, "notes_on_the_results": {"notes": ["Electrons, whose edge lies at the zone-boundary point k = (0.5, 0, 0): 3.40 mₑ along b, 8.20 along a and 960 along c, with a harmonic mean of 7.19. Their density-of-states mass, with all bands and valleys, is 9.18 mₑ. Two bands of one spin meet at the edge, to within 5 meV.", "Holes, whose edge lies at a point near k = (0.27, 0.01, 0.5): 4.34 mₑ along b, 5.55 along a and 500 along c, with a harmonic mean of 7.27. Their density-of-states mass, with all bands and valleys, is 8.53 mₑ. At the edge's own wavevector, the next band of its spin lies 0.07 eV lower. Among the states within 0.1 eV of the edge, that vertical distance falls to zero.", "HSE06 puts the conduction bottom at Γ, so the electrons' masses may differ from these.", "The gap of these bands, 0.87 eV, is well under HSE06's, 2.16, but HSE06 can overstate the gaps of such compounds, so either may be the nearer.", "The remaining notes are on the crystal's structure and ground state.", "The crystal lies 25 meV per atom above another structure of this formula, a measured one (COD 1532125) in space group C2/c."], "on_the_method": {"known_error": "We have no test on magnets or on bands as narrow as its electrons' and holes', whose masses depend strongly on the functional and the U, and whose real carriers often hop as small polarons."}}, "run_times": {"this_property": ["r²SCAN+U single point with band energies, 6 runs (40 atoms, 100 k-points, spin-polarised): from 37 s (bands at 2 k-points) to 5.3 min (bands at 320 k-points) on 16 vCPUs (AMD EPYC), summing to 17 min.", "BoltzTraP2, band interpolation and Boltzmann transport (40 atoms, 30 bands, 306 irreducible k-points): 6 s on 4 vCPUs (AMD EPYC).", "Together these used 4.4 vCPU-hours."]}}